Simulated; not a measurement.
{"formula": "Ag7S2BrCl2", "space_group": "Imm2", "property": "band gap", "method": {"name": "HSE06, without phonons or spin–orbit coupling, but for the values that name the coupling", "program": "dft", "known_error": "In our tests on 80 compounds of Cu or Ag, HSE06 missed the measured gap by 0.35 eV on average, and was usually too narrow."}, "notes": ["HSE06's band edges were sought on its k-mesh, at points where the ground state's bands lie at or near their edges, and where its own levels pointed to a narrower gap. So a place that symmetry doesn't fix is usually taken from those bands, and is only rough.", "Coordinates of k are in the reciprocal axes of the conventional cell."], "structure": {"cell": {"a": 4.611, "b": 23.458, "c": 5.221}, "sites": [["Ag", "2a", 0, 0, 0], ["Ag", "4d", 0, 0.0983, 0.4497], ["Ag", "4d", 0, 0.217, 0.951], ["Ag", "4d", 0, 0.4206, 0.3283], ["S", "4d", 0, 0.1045, 0.9517], ["Br", "2b", 0, 0.5, 0.907], ["Cl", "4d", 0, 0.2199, 0.4509]], "relaxed_in": "r²SCAN", "starting_structure": "a calculated one from the Alexandria database"}, "values": {"band_gap_eV": 1.58, "gap_type": "indirect", "valence_top_at": "zone-boundary point k = (0.5, 0.5, 0.5)", "conduction_bottom_at": "Γ", "least_direct_gap_eV": 2.35, "least_direct_gap_at": "near k = (0.03, 0, 0)", "band_gap_with_spin_orbit_eV": 1.56}, "ground_state": {"method": "r²SCAN", "program": "dft", "energy_above_hull_meV_per_atom": 63, "band_gap_eV": 0.83, "magnetic_order": "none"}, "notes_on_the_results": {"notes": ["The gap with spin–orbit coupling is HSE06's, less the 0.02 eV that the coupling takes from the gap in r²SCAN on this structure."]}, "run_times": {"this_property": ["HSE06 single point with band energies (12 atoms, 64 k-points, bands at 3 k-points): 70 s on 16 vCPUs (Intel Xeon).", "r²SCAN+SOC single point with band energies (12 atoms, 64 k-points, with a search for the band edges over many further k-points): 83 s on 16 vCPUs (Intel Xeon).", "Together these used 41 vCPU-minutes.", "Of these, the runs added for a study of the band edges with spin–orbit coupling (methods run: r²SCAN+SOC) used 22 vCPU-minutes.", "A calculation may also rest on runs that weren't added for it."]}}